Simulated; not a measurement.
{"formula": "B4C", "space_group": "R-3m", "property": "an insulator's quasiparticle gap, as photoemission measures it", "method": {"name": "a repeat of G₀W₀, starting from the crystal as relaxed in r²SCAN", "program": "VASP 6.6.1", "settings": {"start": "r²SCAN"}, "as_run": ["G₀W₀ was repeated only on a coarser k-mesh and with the smaller bases, with no estimate of the repeat's own error. The corrections for finer meshes and for the largest basis are our DFT code's in both results, and are unchecked."], "by_quantity": ["band gap, least direct gap: G₀W₀ from r²SCAN"], "the_first_calculation_in_general": "One step of many-body perturbation theory corrects a starting functional's band edges for screened exchange and correlation. Excitons, phonons and spin–orbit coupling, which usually lower absorption edges, are left out. Started from r²SCAN it averaged 0.1 eV above 24 simple solids' measured gaps, and started from HSE06 0.3, scattering by 0.2. From r²SCAN, shallow filled d levels left gaps too narrow, by 1.4 eV in CuCl and 0.5 in ZnO, probably partly because our basis is incomplete. Our DFT code calculates the quasiparticle levels. Our own scripts extrapolate them in plane waves and k-points, interpolate the corrections onto the crystal's denser bands, and for heavy atoms may estimate spin–orbit coupling from its effect in r²SCAN.", "caveats": ["This is the ideal B₁₂(CCC) structure that was first published. Real boron carbide has mostly B₁₁C icosahedra and C–B–C chains, and a model of that is calculated apart."]}, "caution": "Some of these results are doubtful; see the notes after them.", "values": {"band_gap_by_G₀W₀_from_r²SCAN_in_eV": 2.66, "least_direct_gap_by_G₀W₀_from_r²SCAN_in_eV": 2.7, "excess_of_the_least_direct_gap_over_the_band_gap_by_G₀W₀_from_r²SCAN_in_eV": 0.04}, "structure": {"cell": {"a": 5.632, "c": 12.076}, "sites": [["B", "18h", 0.1079, 0.8921, 0.3861], ["B", "18h", 0.166, 0.834, 0.1404], ["C", "3a", 0, 0, 0], ["C", "6c", 0, 0, 0.1098]], "relaxed_in": "r²SCAN", "starting_structure": "a calculated one from the Materials Project"}, "notes_on_the_results": {"notes": ["VASP repeated G₀W₀ from r²SCAN on the ground state's structure, with its own PAW files, on 27 k-points. A band edge lies off that mesh, so the two codes are taken to differ there as they do on it. VASP also repeated the runs that extrapolate the basis, up to a cutoff of 260 eV in the screening, on a coarse mesh. The corrections for finer meshes and higher cutoffs are our DFT code's.", "Band gap by G₀W₀: 2.66 eV with VASP's runs in place of those of our DFT code, against 2.64 from our DFT code alone. The least direct gap is 2.70 eV, against 2.68.", "G₀W₀ was repeated only on a coarser k-mesh and with the smaller bases, with no estimate of the repeat's own error. The corrections for finer meshes and for the largest basis are our DFT code's in both results, and are unchecked."]}, "run_times": {"this_calculation": ["VASP, G₀W₀@r²SCAN quasiparticle energies with their ground state, 4 runs (15 atoms): from 45 s (4 k-points, 272 bands, 100 eV screening cutoff) to 3.6 min (3×3×3 k-mesh, 272 bands, 100 eV screening cutoff) on 16 vCPUs (AMD EPYC), summing to 8.9 min."]}}